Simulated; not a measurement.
{"formula": "Cu2In2TeS3", "space_group": "C2", "property": "point defect", "of": {"defect": "In on Cu's site"}, "method": {"name": "HSE06 supercell at one k-point, with the atoms held where r²SCAN left them after a search in PBEsol, and corrected for its size", "program": "VASP 6.6.1, with our DFT code for the band gap and the permittivities, and pydefect 0.10.1 for the correction"}, "notes": ["Only the nearest neighbours are listed, so longer bonds may be left out.", "The remaining notes are on the crystal's structure and ground state.", "r²SCAN puts Cu's and Ag's filled d levels too high, so such a compound's gap is typically 0.6 to 1.1 eV too narrow, and can close."], "caution": "Some of these results are doubtful; see the notes after them.", "values": {"host_band_gap_eV": 1.04}, "structure": {"cell": {"a": 12.778, "b": 5.715, "c": 5.678, "beta": 116.22}, "sites": [["Cu", "4c", 0.1382, 0, 0.415], ["In", "4c", 0.1297, 0.4597, 0.8648], ["Te", "2a", 0, 0.7695, 0], ["S", "2b", 0, 0.1974, 0.5], ["S", "4c", 0.2498, 0.7282, 0.7255]], "relaxed_in": "r²SCAN", "starting_structure": "a calculated one from the Open Quantum Materials Database"}, "ground_state": {"method": "r²SCAN", "program": "our DFT code", "energy_above_hull_meV_per_atom": 29, "magnetic_order": "none"}, "notes_on_the_results": {"notes": ["Charges from +2 to 0 were calculated, in a supercell of 48 atoms whose images lie 10.7 Å apart. There, at one mean-value k-point, away from Γ, VASP relaxed eleven defect structures with PBEsol, and then, with r²SCAN, the best at each charge that the defect held. A relaxation stops, often at its first step in the second functional, once it is predicted to gain under 4 meV more in the first or 8 meV in the second, and that gain is counted. One that runs out of steps may have up to 50 meV left. The size correction (after Kumagai and Oba) uses a static permittivity of 11.4 to 12.5 by axis, from our DFT code's perturbation theory with r²SCAN. That functional gives this crystal a direct gap of only 0.34 eV, so the permittivity is a rough one, from a coarse k-mesh that avoids the points of high symmetry.", "VASP then ran HSE06 on three of the defect's structures and on the perfect cell, with the atoms held. Those are the states that were stable in r²SCAN or might become so, and the hybrid hasn't tested any other charge. The valence-band top is the perfect cell's highest level, moved by r²SCAN's step from its k-point to the true top, and the gap of 1.0 eV is HSE06's by our DFT code. These values leave out spin–orbit coupling, which narrows the ground state's gap by 0.02 eV.", "As the Fermi level rises through the gap, the defect's charge seems to go from +2 to 0. (+2/0) isn't settled: at a charge of +1, not every starting structure settled in the search for a distortion that traps its electron. Whatever that state's energy, the charges +2 and 0 cross 0.90 eV above the valence-band top and 0.14 eV below the conduction-band bottom. The charge of 0 may not be stable at all, since the state at a charge of +1 may lie lower. No negative state was found to be stable in the gap.", "Counting from the valence-band top, the study from r²SCAN's energies, in the same gap, has (+2/0) at 0.85 eV.", "At a charge of +2, it has 3 S at 2.50 Å and 1 Te at 2.78 Å, where Cu had 3 S at 2.32 Å and 1 Te at 2.59 Å. At a charge of 0, it has 3 S at 2.63 to 2.74 Å, 1 In at 2.85 Å and 1 Te at 3.02 Å, where Cu had 3 S at 2.32 Å and 1 Te at 2.59 Å, and lies 0.6 Å off the site.", "No run was made at a negative charge, since the search stops where PBEsol shows no level of the defect's own for more electrons, so such a state isn't ruled out. Not every starting structure settled in the search for a distortion that traps an electron at a charge of +2, so a lower state at a charge of +1 may have been missed.", "These further numbers aren't settled. By HSE06's own states, at +2, +1 and 0, (+2/+1) lies 0.06 eV inside the conduction band."], "on_the_method": {"known_error": "This sort of defect wasn't checked systematically, but donors' levels deeper than 0.1 eV were 0.3 eV from measured ones on average, and anion vacancies' 0.5 eV."}}, "run_times": {"this_property": ["Our DFT code, r²SCAN single point (8 atoms, 48 k-points): 7 s on 4 vCPUs (Intel Xeon 6975P-C).", "Our DFT code, HSE06 single point (8 atoms, 75 k-points): 71 s on 16 vCPUs (AMD EPYC).", "Our DFT code, r²SCAN single point with band energies (8 atoms, 5×5×5 k-mesh, bands at 4 k-points): 12 s on 4 vCPUs (AMD EPYC).", "Our DFT code, r²SCAN DFPT permittivity and Born charges with their ground state (8 atoms, 48 k-points): 5.6 min on 4 vCPUs (Intel Xeon 6975P-C).", "Our DFT code, r²SCAN DFPT Γ-point phonons with their ground state (8 atoms, 48 k-points): 58 min on 4 vCPUs (Intel Xeon 6975P-C).", "pydefect, finite-size charge corrections, 10 runs: 2 to 3 s each on 4 vCPUs, summing to 23 s.", "Its runs, timed or not, include those on the perfect crystal, and the semilocal search for the defect's structures."]}}